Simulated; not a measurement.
{"formula": "MgCr4S8", "space_group": "R-3m", "property": "magnetic ground state among collinear orders", "method": {"name": "r²SCAN", "program": "dft", "known_error": "On metals of V to Ni other than oxides and halides in our tests, it told rightly whether a magnet has a net moment or is an antiferromagnet in 82 of 96, made strong magnets' net moments 14% too large on average, and gave moments to 13 of 22 that have no magnetic order. Its competing phases and elements may have used any of our builds. Put on one zero, their energies agreed within 0.13 meV per atom in nine of ten, but about one magnetic run in fifty ended in another state."}, "notes": ["The moments are spins alone, and a site's is that within a sphere whose radius is about 0.4 of its atom's shortest bond.", "A label such as Cr1 counts that element's sites, in the structure's order.", "The polarisation is averaged over about 0.1 eV.", "Moments that are too large can reverse the polarisation's sign, as they do in iron.", "In our tests r²SCAN made most magnetic metals' net moments too large, a few by over half. A weak moment can be several times too large, and even a large one may not be real.", "Without a U, r²SCAN can turn an insulating sulfide or selenide with moments into a metal, as r²SCAN did GaV₄S₈ in our tests, though most such metals had no gap in HSE06 either."], "caution": "Some of these results are doubtful; see the notes after them.", "values": {"magnetic_order": "ferromagnetic", "kind_of_order_is_decided_in_this_method": true, "net_moment_μB_per_formula_unit": 10.01, "magnetisation_T": 0.49, "site_moments_μB": {"Cr1": 2.69, "Cr2": 2.65, "S1": -0.31, "S2": -0.15}, "spin_polarisation_at_fermi_level_percent": 93, "list_of_orders": [{"order": "parallel spins", "energy_meV_per_magnetic_atom": 0}, {"order": "spins opposed in half of the Cr1–Cr2 pairs at 3.47 Å and all of the Cr2–Cr2 pairs at 6.01 Å", "energy_meV_per_magnetic_atom": 43}, {"order": "spins opposed in all of the Cr1–Cr2 pairs at 3.47 Å and none of the Cr2–Cr2 pairs at 6.01 Å", "energy_meV_per_magnetic_atom": 49}]}, "structure": {"cell": {"a": 6.962, "c": 16.999}, "sites": [["Mg", "3a", 0, 0, 0], ["Cr", "3b", 0, 0, 0.5], ["Cr", "9e", 0.5, 0, 0], ["S", "6c", 0, 0, 0.2574], ["S", "18h", 0.1576, 0.8424, 0.5853]], "relaxed_in": "r²SCAN", "starting_structure": "a calculated one from the Materials Project"}, "ground_state": {"method": "r²SCAN", "program": "dft", "energy_above_hull_meV_per_atom": 96}, "notes_on_the_results": {"notes": ["By their coarse meshes of k-points, the list's energies can be several meV off.", "Another structure of this formula, one from the Materials Project in space group F-43m, lies 15 meV per atom below the crystal.", "This is the lowest state found from nine collinear starts. The list's distances and energies, per Cr, are from rougher runs with fewer k-points, on the structure relaxed from parallel spins. With the two compared states relaxed and with the full k-points, the best other state lies 18.0 meV per Cr higher. The list leaves out further states, from +58 up.", "The best other state, which lay at +43 meV per Cr in the rougher runs, has relaxed into a structure that differs from the ground state's by shifts of up to 0.13 Å. A start with parallel spins that is relaxed from there reaches no clearly lower form.", "The minority spin has a gap of 1.27 eV, with the Fermi level within 0.05 eV of its lower edge."]}}